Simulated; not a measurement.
{"formula": "Hg2CdSeS2", "space_group": "Cmc2_1", "property": "refractive index and optical absorption", "method": {"name": "r²SCAN+rVV10 by independent particles, moved to HSE06's gap, without excitons, local fields, phonons or spin–orbit coupling", "program": "dft", "known_error": "In our tests on 54 crystals with direct gaps over 1.2 eV, it missed the refractive index measured below the gap by 3% on average, while Abbe numbers were about a quarter too high, and absorption near the edge was often only half the measured."}, "notes": ["The remaining notes are on the crystal's structure and ground state.", "The ground state's two gaps alone don't show whether spin–orbit coupling has inverted the bands."], "caution": "Some of these results are doubtful; see the notes after them.", "structure": {"cell": {"a": 12.642, "b": 7.3, "c": 6.891}, "sites": [["Hg", "8b", 0.1714, 0.1621, 0], ["Cd", "4a", 0, 0.3235, 0.4831], ["Se", "4a", 0, 0.3321, 0.8667], ["S", "8b", 0.1674, 0.1657, 0.371]], "relaxed_in": "r²SCAN+rVV10", "starting_structure": "a calculated one from the Alexandria database"}, "values": {"refractive_index_at_long_wavelengths": 2.78, "electronic_permittivity": 7.7, "refractive_index_at_589_nm": 2.73, "refractive_index_at_589_nm_by_polarisation": {"along a": 2.73, "along b": 2.71, "along c": 2.74}, "birefringence_at_long_wavelengths": 0.012, "birefringence_at_589_nm": 0.022, "abbe_number": null, "onset_of_direct_absorption_at_1_per_μm_eV": 0.87, "onset_above_band_gap_eV": 0.04, "onset_of_direct_absorption_at_10_per_μm_eV": 2.3, "direct_absorption_at_589_nm_per_μm": 9.0, "efficiency_of_an_ideal_solar_cell_0.5_μm_thick_by_direct_absorption_percent": 26.0}, "ground_state": {"method": "r²SCAN+rVV10", "program": "dft", "energy_above_hull_meV_per_atom": 43, "magnetic_order": "none"}, "notes_on_the_results": {"notes": ["Every transition is moved up by 0.58 eV, which makes the least direct gap 0.83 eV, as in HSE06. That is also its band gap.", "The transition across r²SCAN+rVV10's least direct gap, at Γ, is allowed: its Kane energy 2|p|²/m is 5.19 eV, as a mean over polarisations (7.7 along a, 7.9 along b and 0.00 along c). That is summed over the 2 transitions within about 0.03 eV of the lowest. Another strong transition lies only 0.07 eV higher, and isn't counted.", "The polarisations' onsets lie close together: their spread, from where one reaches 1 per μm to where all do, is 0.07 eV.", "Up to 8 eV, the mean ε₂, smoothed, has peaks of 7.8 at 4.5 eV and 8.8 at 7.3 eV.", "Light of 589 nm lies above the direct gap, so the index there is the real part of a complex one, which we haven't tested and which can change fast with the wavelength. The mean index rises by 0.0095 from 656 to 486 nm, for an Abbe number of 182.5, which doesn't count, since the crystal absorbs at or near those wavelengths.", "Sunlight (AM1.5G) offers 52.9 mA/cm² above the band gap of 0.83 eV, of which a film 500 nm thick on a mirror, with no reflection at its front, absorbs 51.9. With only the radiative loss of a perfect absorber with that gap, a film's efficiency would be 26.0%. That is as uncertain as the absorption near the edge.", "The shift exceeds the gap that it corrects, so the strength of the absorption near the edge is uncertain.", "The onsets share the error of HSE06's gap. In our tests on 27 semiconductors to which it gave under 1 eV, HSE06 missed the measured gap by 0.2 eV on average.", "The remaining notes are on the crystal's structure and ground state.", "In r²SCAN+rVV10, a gap as narrow as this crystal's is often half the real one, or less."]}, "run_times": {"this_property": ["HSE06 single point (12 atoms, 60 k-points): 43 s on 16 vCPUs (Intel Xeon).", "HSE06 single point with band energies (12 atoms, 60 k-points, bands at 5 k-points): 64 s on 16 vCPUs (AMD EPYC).", "r²SCAN+rVV10 single point with independent-particle optics, 2 runs (12 atoms, 5×5×5 k-mesh): 35 s (1 k-point for the optics, 16 empty bands) and 18 min (58 empty bands) on 4 vCPUs.", "Together these used 1.7 vCPU-hours."]}}